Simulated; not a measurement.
{"formula": "Hf2Cu", "space_group": "C2/m", "property": "orbital make-up of the electronic states", "method": {"name": "r²SCAN, with Löwdin's projections of the states", "program": "our DFT code", "known_error": "In our tests on 61 crystals, our DFT code and VASP agreed within 0.05 eV on a centre and 1 point on a share nine times in ten, but another choice of orbitals often changes a share by 10 to 60% of itself, and typically moves a centre by 0.1 eV, or by 0.3 for an early metal's d and 0.7 for a metal's p."}, "notes": ["Our DFT code projects the states on free atoms' orbitals, made orthogonal by Löwdin's method, and our own script averages over energy, so counts and shares are approximate.", "A shell's centre is the mean energy of the middle 80% of its filled states, over all its element's atoms, and its marks are the means around their 10% and 90% points. Its count includes its share of the bonds, so a formally empty shell has one too.", "Energies are from the Fermi level, and states are counted down to −12 eV, or −17 for Hf 5d. A shell may have gaps between its marks, so its centre is a mean and needn't be a level. Weight in a distant band can pull a mark far out, and the centre too.", "Densities of states are of both spins, and are converged to about 5%, except beside narrow peaks and in dips. Those at the Fermi level are averaged over about 0.1 eV, so beside a steep edge they take in its tail.", "The rest of the states lies in shells that aren't named, such as most elements' outer s, or in no orbital, as between the atoms. Most metals' empty p shells aren't projected on, so their neighbours' counts and shares take in part of that weight.", "These states are calculated without spin–orbit coupling, which would split Hf 5d."], "values": {"filled_shells": {"Hf 5d": {"electrons_per_atom": 3.1, "centre_eV": -1.78, "lower_mark_eV": -4.4, "upper_mark_eV": -0.3}, "Cu 3d": {"electrons_per_atom": 9.6, "centre_eV": -3.81, "lower_mark_eV": -4.5, "upper_mark_eV": -2.9}}, "states_at_the_fermi_level_per_eV_per_atom": 0.81, "mean_states_per_eV_per_atom_in_ranges_from_the_fermi_level": {"−1.5 to 0 eV": 0.95, "−0.3 to 0 eV": 0.89, "0 to 0.3 eV": 0.79, "0 to 1.5 eV": 0.85}, "shares_at_the_fermi_level_percent": {"Hf 5d": 75, "Cu 3d": 4, "the rest": 21}, "states_at_the_fermi_level_per_eV_per_atom_of_its_element": {"Hf 5d": 0.91, "Cu 3d": 0.097}}, "structure": {"cell": {"a": 10.597, "b": 3.228, "c": 7.963, "beta": 124.33}, "sites": [["Hf", "4i", 0.0756, 0, 0.3392], ["Hf", "4i", 0.341, 0, 0.9383], ["Cu", "4i", 0.3672, 0, 0.3478]], "relaxed_in": "r²SCAN", "starting_structure": "a guess, made by putting other elements into another crystal's structure, and relaxing or resizing it with learned potentials"}, "ground_state": {"method": "r²SCAN", "program": "our DFT code", "energy_above_hull_meV_per_atom": 72, "magnetic_order": "none"}, "notes_on_the_results": {"notes": ["Within 1.5 eV of the Fermi level the density of states, per eV and atom and averaged over about 0.1 eV, is highest (1.15) at −1.15 eV. Within 1.5 eV of the Fermi level it is lowest (0.76) at the upper end of that range.", "The remaining notes are on the crystal's structure and ground state.", "The crystal lies 72 meV per atom above another structure of this formula, a measured one (COD 1524980) in space group I4/mmm."]}, "run_times": {"this_property": ["Our DFT code, r²SCAN single point with density of states (6 atoms, 12×12×12 k-mesh, 22×22×22 k-mesh for the density of states): 3.1 min on 16 vCPUs (Intel Xeon)."]}}